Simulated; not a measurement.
{"material": "amorphous C₅₈H₃₀Si₁₂ at 2.226 g/cm³", "nominal_atomic_percent": {"C": 58.0, "H": 30.0, "Si": 12.0}, "how_its_cells_were_made": "Learned potentials (NEPs) cooled 6 melts of about 126 atoms (starting temperature 4000 K) at 8.8 K/ps, at the stated density. Of several coolings of each, the amorphous one of lowest energy was annealed by the learned potential PET-MAD. The amorphous ones were 1 from NEP89. VASP, in r²SCAN+rVV10 without spin, then relaxed each glass's atoms at 0 K. Springs hindered gas molecules from forming while it was hot. The density is an input. So fast a quench leaves far more dangling bonds than a real film has, and the composition may really crystallise or unmix.", "cell": "Number 1 of 1. One cell's values scatter about the glass's.", "atoms_in_the_cell": {"C": 73, "H": 38, "Si": 15}, "structure": {"method": "A learned potential's quench, last relaxed in r²SCAN+rVV10 by our DFT code.", "cubic_cell_side_angstrom": 9.99, "positions_angstrom": {"C": [[6.13, 0.17, 7.69], [7.42, 7.73, 0.88], [2.09, 9.17, 1.01], [2.55, 6.05, 5.47], [6.68, 2.75, 9.87], [5.88, 7.48, 2.77], [1.71, 3.6, 3.32], [7.36, 4.77, 3.68], [5.39, 3.3, 0.07], [6.62, 6.75, 0.09], [2.99, 4.37, 0.78], [1.83, 6.63, 4.26], [3.84, 6.63, 5.61], [4.81, 4.19, 9.21], [2.26, 4.89, 6.11], [3.64, 4.8, 9.59], [7.0, 4.41, 8.0], [0.67, 8.64, 5.84], [6.84, 1.7, 0.9], [2.75, 1.17, 9.66], [3.1, 9.76, 7.55], [7.12, 7.86, 2.23], [5.03, 3.74, 4.01], [1.28, 1.22, 9.19], [0.81, 5.5, 0.3], [9.98, 5.64, 7.85], [2.59, 0.61, 1.1], [8.44, 0.82, 2.54], [3.12, 6.84, 3.41], [3.17, 8.18, 0.49], [1.08, 8.85, 3.45], [8.26, 8.23, 3.12], [4.74, 6.2, 6.66], [1.19, 7.98, 4.54], [2.85, 2.74, 2.71], [3.69, 0.49, 8.61], [3.34, 4.22, 6.72], [8.51, 5.01, 2.99], [1.7, 4.92, 1.2], [4.18, 7.18, 4.39], [0.85, 5.28, 8.87], [7.88, 0.7, 1.22], [1.35, 8.53, 2.13], [8.89, 2.04, 2.96], [1.03, 1.74, 7.78], [0.82, 5.78, 3.47], [5.39, 7.81, 4.02], [1.4, 4.73, 2.64], [4.77, 2.78, 1.18], [3.55, 3.36, 1.56], [9.49, 5.83, 3.66], [5.34, 0.72, 2.62], [6.3, 3.88, 3.17], [2.58, 1.26, 2.3], [8.96, 6.72, 8.01], [3.81, 9.52, 6.35], [7.27, 5.42, 5.01], [0.94, 4.35, 5.87], [8.48, 9.67, 3.54], [4.37, 1.16, 3.7], [7.52, 3.41, 9.01], [5.94, 8.77, 4.97], [5.08, 0.63, 8.64], [1.06, 3.3, 4.74], [9.87, 4.82, 6.62], [3.01, 0.51, 3.51], [5.64, 1.72, 1.61], [8.29, 2.52, 6.1], [5.47, 4.12, 7.86], [3.98, 2.62, 3.83], [8.88, 2.94, 9.06], [5.75, 6.96, 7.29], [4.55, 4.84, 6.95]], "H": [[3.1, 2.2, 9.69], [3.2, 5.59, 8.98], [1.76, 2.59, 5.21], [8.67, 4.62, 1.99], [3.24, 8.95, 5.62], [1.56, 1.18, 7.01], [5.37, 3.61, 5.04], [2.16, 7.31, 7.7], [9.04, 2.38, 9.98], [0.83, 1.91, 9.91], [5.46, 1.03, 9.56], [6.24, 5.63, 5.26], [6.09, 4.2, 2.16], [5.24, 6.86, 2.15], [3.36, 5.91, 2.89], [5.39, 3.05, 7.59], [3.02, 7.6, 2.65], [3.45, 2.67, 4.79], [9.93, 6.01, 0.71], [8.92, 2.82, 2.23], [2.8, 7.16, 0.55], [4.92, 9.82, 2.13], [9.63, 3.71, 8.97], [3.21, 3.2, 7.1], [5.58, 7.08, 9.95], [4.07, 8.26, 1.1], [9.16, 7.9, 2.58], [2.42, 0.7, 4.4], [4.48, 4.68, 4.03], [9.22, 7.27, 8.93], [6.78, 2.9, 3.07], [3.46, 8.36, 9.46], [3.14, 9.43, 3.38], [1.57, 4.52, 8.58], [6.55, 5.82, 0.68], [6.28, 0.37, 3.04], [1.35, 2.78, 7.71], [1.12, 7.5, 1.87]], "Si": [[0.13, 9.97, 4.57], [8.4, 9.22, 0.26], [1.59, 8.67, 7.53], [7.11, 6.27, 8.35], [6.77, 1.42, 6.24], [9.51, 2.21, 4.64], [5.49, 8.64, 6.77], [0.69, 9.41, 9.6], [5.0, 0.5, 5.25], [7.49, 9.64, 5.02], [8.97, 8.05, 6.6], [8.38, 6.93, 4.64], [7.96, 9.75, 8.06], [8.05, 4.33, 6.37], [9.17, 1.78, 7.63]]}}, "density": {"method": "It's an input.", "g_per_cm3": 2.23}, "pressure": {"method": "The static pressure at that density, in r²SCAN+rVV10 by our DFT code.", "known_error": "It was within 1.5 GPa of VASP's in 19 films. It depends on the quench, and isn't a prediction of a deposited film's stress.", "gpa": 6.0}, "thermal_conductivity": {"method": "Calculated by the harmonic theory of Allen and Feldman, in r²SCAN+rVV10 without spin, by our plane-wave PAW DFT code. That relaxed the cell's atoms again at its volume, to 0.003 eV/Å, and found its force constants by perturbation theory, at 500 eV and the k-point (¼, ¼, ¼). They were interpolated to 4×4×4 wavevectors. The long-ranged forces of the Born charges are left out in this cell, where the filled and empty levels at that k-point, which may be a defect's, lie within 0.5 eV, and the levels there are smeared by 0.05 eV. A mode's diffusivity sums its couplings to the others by the heat flux, and we gave that sum's delta function a Gaussian's standard deviation of 2.3 meV, which is four spacings of the lower half of the modes. The modes have Bose–Einstein statistics, and the structure is frozen at every temperature. Anharmonicity, the long free paths of sound waves, any electrons' heat and a film's interfaces are left out.", "known_error": "It failed its check, and can read far too low. For 17 films of silicon nitride, silicon and carbon at room temperature, it gave a median 0.7 of the measured value, and 0.4 to 1.0 for eight in ten. It told them apart no better than one constant does. Hydrogenated silicon came out at a third of the measured value, and a bulk diamond-like carbon at under a tenth. Three carbon films read 0.8 to 1.5 at room temperature, and 0.4 to 0.9 at 100 K.", "cautions": ["Some of these results are doubtful; see the notes after them."], "at_300_k_w_per_m_k": 1.05, "along_x_y_and_z_at_300_k_w_per_m_k": [1.15, 0.831, 1.16], "by_temperature_w_per_m_k": {"100 K": 0.399, "150 K": 0.629, "200 K": 0.808, "250 K": 0.944, "300 K": 1.05, "400 K": 1.19, "500 K": 1.27, "600 K": 1.33}, "notes_on_the_results": {"cautions": ["In this cell, halving or doubling the Gaussian changes the value at 100 K by 16%."]}}, "notes_on_the_results": {"remarks": ["5 of the 6 melts ended with crystallites or stacked layers, and are left out."]}, "run_times": ["r²SCAN+rVV10 relaxation, perturbation theory and Allen–Feldman sums in our DFT code (126 atoms): 550 s on 16 vCPUs (AMD EPYC)."]}